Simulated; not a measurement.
{"formula": "BiMg2VO6", "space_group": "Cmcm", "property": "dielectric response", "method": {"name": "r²SCAN perturbation theory, at 0 K", "program": "dft", "known_error": "In our tests of r²SCAN on salts of Pb or Bi, without spin–orbit coupling, the static permittivity was typically 17% from the measured one and up to 68% (12 crystals), and no electronic permittivity under 10 was compared with a measurement."}, "notes": ["The indices and the reflectance, at normal incidence, hold well below the gap and above the vibrations, and the polarisability is by Clausius and Mossotti's relation. A single permittivity is a mean over directions, and the single index and the reflectance follow from the mean electronic permittivity. The principal indices are listed lowest first, and the birefringence is their spread.", "Tensors have x along a and y in the plane of a and b, and a Born tensor is that of the atom at its site's listed position, with a row for each direction of the field. An element's sites are numbered in the structure's order.", "The listed frequencies are harmonic, at Γ and transverse, with each degenerate set given once, and a negative one is imaginary. Stability away from Γ wasn't calculated.", "The remaining notes are on the crystal's structure and ground state.", "With spin–orbit coupling a gap in r²SCAN is usually too narrow, so it needn't be nearer the real one than the gap without."], "caution": "Some of these results are doubtful; see the notes after them.", "values": {"static_permittivity": 12.9, "electronic_permittivity": 3.73, "ionic_permittivity": 9.18, "refractive_index": 1.93, "principal_refractive_indices": [1.872, 1.888, 2.026], "birefringence": 0.154, "reflectance_below_the_gap": 0.101, "electronic_polarisability_Å3_per_formula_unit": 15.1, "static_permittivity_tensor": [[14.5, 0, 0], [0, 7.54, 0], [0, 0, 16.7]], "electronic_permittivity_tensor": [[3.51, 0, 0], [0, 3.57, 0], [0, 0, 4.1]], "born_charges_e": [{"site": "Bi", "mean": 3.35, "tensor": [[2.55, 0, 0], [0, 2.8, 0], [0, 0, 4.71]]}, {"site": "Mg", "mean": 2.37, "tensor": [[2.54, 0.12, 0], [0.38, 2.25, 0], [0, 0, 2.31]]}, {"site": "V", "mean": 3.42, "tensor": [[3.36, 0, 0], [0, 3.21, 0], [0, 0, 3.7]]}, {"site": "O1", "mean": -2.06, "tensor": [[-1.74, 0, 0], [0, -1.72, -0.32], [0, -1.16, -2.71]]}, {"site": "O2", "mean": -1.97, "tensor": [[-1.36, 0, 0], [0, -1.76, -0.84], [0, -1.15, -2.79]]}, {"site": "O3", "mean": -1.73, "tensor": [[-2.4, -0.92, 0], [-0.77, -1.77, 0], [0, 0, -1.02]]}], "infrared_active_frequencies_cm-1": [54, 64, 93, 113, 175, 253, 285, 302, 310, 321, 351, 388, 388, 409, 410, 421, 491, 521, 586, 755, 862, 892, 953], "permittivity_that_each_adds": [2.71, 1.95, 0.0, 0.27, 0.04, 0.1, 0.14, 0.0, 1.33, 0.0, 0.46, 0.0, 0.02, 0.06, 0.52, 0.72, 0.26, 0.02, 0.01, 0.28, 0.08, 0.16, 0.05], "other_optical_frequencies_cm-1": [-26, 88, 101, 134, 145, 147, 162, 177, 181, 185, 250, 253, 295, 299, 343, 344, 348, 354, 359, 385, 389, 390, 399, 442, 445, 450, 479, 483, 538, 550, 791, 874, 929, 936], "highest_polar_longitudinal_frequency_cm-1": 983}, "structure": {"cell": {"a": 7.909, "b": 12.312, "c": 5.448}, "sites": [["Bi", "4c", 0, 0.0921, 0.25], ["Mg", "8g", 0.1918, 0.4114, 0.25], ["V", "4c", 0, 0.6981, 0.25], ["O", "8e", 0.1693, 0, 0], ["O", "8f", 0, 0.3838, 0.0084], ["O", "8g", 0.1744, 0.7761, 0.25]], "relaxed_in": "r²SCAN", "starting_structure": "a calculated one from the Materials Project"}, "ground_state": {"method": "r²SCAN", "program": "dft", "energy_above_hull_meV_per_atom": 6, "magnetic_order": "none"}, "notes_on_the_results": {"notes": ["Of the 9.18 that the ions add to the mean permittivity, 2.71 comes from the vibration at 54 cm⁻¹ (kinetic energy 65% O, 18% Bi and 17% V), 1.95 from that at 64 cm⁻¹ (48% O, 32% Bi and 17% V) and 1.33 from that at 310 cm⁻¹ (87% O and 11% Mg).", "The lowest optical vibration's kinetic energy is 72% O, 14% Bi and 10% Mg, and the highest one's 88% O and 11% V.", "The lowest frequency is too near zero to tell whether the crystal would distort, since for such a vibration a real one under 29 cm⁻¹ can't be told from an imaginary one.", "By site, the lowest vibration's kinetic energy is 60% O3, 14% Bi and 10% Mg.", "The structure's symmetry forbids piezoelectricity.", "The remaining notes are on the crystal's structure and ground state.", "Without spin–orbit coupling, a wide gap in r²SCAN of an oxide of Bi is typically within about 10% of the measured edge of absorption."]}, "run_times": {"this_property": ["r²SCAN DFPT Γ-point phonons, permittivity and Born charges with their ground state (20 atoms, 48 k-points, further k-points of its own for the field's response): 43 s on 16 vCPUs (AMD EPYC)."]}}